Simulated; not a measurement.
{"material": "amorphous Hf oxynitride with 50% N", "nominal_atomic_percent": {"Hf": 38.46, "N": 30.77, "O": 30.77}, "how_its_cells_were_made": "The learned potential PET-MAD-S 1.6 cooled 6 melts of about 104 atoms (starting temperature 4400 to 4500 K) at 96 to 300 K/ps, with its pressure corrected to DFT's, to 45% of their starting temperature, and then to 300 K in a few ps. VASP, in r²SCAN+rVV10 without spin, then relaxed each glass's atoms and volume at 0 K. Springs kept the hot anions from pairing. So fast a quench leaves more disorder than a real glass has, and the composition may really crystallise or unmix.", "cell": "Number 4 of 6. One cell's values scatter about the glass's.", "atoms_in_the_cell": {"Hf": 40, "N": 32, "O": 32}, "structure": {"method": "A learned potential's quench, last relaxed in r²SCAN+rVV10 by our DFT code.", "cubic_cell_side_angstrom": 11.171, "positions_angstrom": {"Hf": [[0.23, 3.9, 7.03], [7.15, 0.07, 6.68], [3.27, 8.28, 2.1], [9.79, 5.1, 10.23], [2.94, 7.61, 7.44], [0.8, 8.87, 10.3], [6.15, 0.67, 9.91], [7.76, 0.77, 3.65], [10.92, 7.11, 7.67], [5.1, 9.85, 4.69], [6.71, 4.49, 9.92], [0.55, 1.9, 0.84], [5.36, 8.39, 9.92], [9.87, 1.55, 6.3], [8.39, 8.65, 8.62], [1.54, 2.04, 3.92], [9.36, 5.6, 4.96], [8.87, 10.29, 0.61], [9.32, 2.01, 9.56], [6.89, 6.76, 6.6], [5.6, 10.87, 1.74], [5.1, 2.2, 4.74], [4.48, 5.83, 0.74], [10.04, 7.66, 2.49], [1.43, 6.74, 4.62], [3.57, 4.35, 6.75], [4.07, 2.82, 10.63], [4.66, 5.77, 3.95], [1.8, 9.8, 5.48], [0.75, 10.21, 2.41], [7.32, 3.53, 6.98], [2.14, 5.27, 9.3], [1.63, 1.29, 8.65], [9.12, 9.21, 5.23], [10.31, 4.4, 1.91], [7.72, 6.92, 0.16], [7.01, 4.16, 2.13], [6.83, 7.85, 3.24], [4.09, 10.68, 7.64], [2.88, 11.14, 11.12]], "N": [[1.42, 10.68, 9.71], [8.92, 7.43, 6.79], [8.21, 0.48, 10.38], [5.06, 9.12, 2.7], [10.85, 1.82, 8.17], [5.85, 2.68, 9.41], [7.11, 9.82, 4.98], [6.13, 10.63, 8.31], [3.06, 5.83, 5.4], [3.65, 9.25, 6.1], [5.43, 0.59, 3.53], [7.54, 10.7, 2.01], [0.05, 5.67, 6.01], [3.69, 5.83, 8.11], [2.09, 3.52, 7.89], [8.14, 4.83, 0.44], [9.31, 0.23, 4.93], [10.52, 9.2, 3.61], [3.18, 4.67, 10.86], [5.97, 6.41, 10.47], [10.3, 3.1, 11.11], [8.87, 6.76, 9.63], [2.02, 8.7, 3.7], [0.58, 3.11, 2.48], [1.5, 7.29, 9.02], [6.21, 6.18, 2.28], [1.06, 8.11, 6.35], [8.67, 7.36, 4.11], [2.02, 9.44, 0.89], [2.11, 1.96, 10.66], [5.7, 7.3, 4.94], [3.34, 6.28, 2.53]], "O": [[9.38, 3.58, 6.28], [5.46, 3.86, 3.61], [11.15, 5.13, 8.68], [10.52, 0.25, 1.3], [5.3, 3.37, 6.48], [0.39, 2.49, 5.48], [7.48, 5.05, 5.59], [7.11, 1.93, 5.36], [10.56, 8.89, 0.74], [5.06, 0.4, 6.06], [11.05, 6.03, 3.36], [8.19, 1.63, 7.62], [2.2, 0.22, 6.98], [2.01, 0.73, 1.91], [3.98, 7.71, 0.17], [4.74, 1.27, 0.58], [4.99, 10.2, 10.94], [7.83, 2.37, 2.51], [5.56, 3.95, 0.63], [3.83, 8.92, 8.71], [6.63, 5.19, 7.95], [8.83, 4.64, 3.23], [10.68, 5.96, 0.72], [7.41, 8.92, 10.48], [6.45, 7.95, 8.14], [8.77, 10.1, 7.18], [8.5, 3.79, 9.01], [3.84, 0.83, 9.21], [8.26, 8.2, 1.64], [1.15, 0.12, 4.21], [3.16, 2.74, 4.84], [10.41, 8.82, 8.93]]}}, "density": {"method": "The volume that VASP's r²SCAN+rVV10 gave after the learned potential's quench.", "known_error": "It was 4% from the measured density (root mean square) in 45 oxide glasses and dense films.", "g_per_cm3": 9.65}, "thermal_conductivity": {"method": "Calculated by the harmonic theory of Allen and Feldman, in r²SCAN+rVV10 without spin, by our plane-wave PAW DFT code. That relaxed the cell's atoms again at its volume, to 0.003 eV/Å, and found its force constants by perturbation theory, at 500 eV and Γ. They were interpolated to 4×4×4 wavevectors, with the long-ranged forces of the Born charges. A mode's diffusivity sums its couplings to the others by the heat flux, and we gave that sum's delta function a Gaussian's standard deviation of 1.1 meV, which is four spacings of the lower half of the modes. The modes have Bose–Einstein statistics, and the structure is frozen at every temperature. Anharmonicity, the long free paths of sound waves, any electrons' heat and a film's interfaces are left out.", "known_error": "It usually reads low, and it failed its check on films. For about 55 bulk oxide glasses at room temperature, it gave a median 0.8 of the measured value, and 0.65 to 1.1 for eight in ten. About a quarter of those were measured as diffusivities, which we multiplied by our own heat capacities. For 19 oxide and nitride films the median was 0.8 too, but that range was 0.5 to 1.6, and it predicted the changes between one laboratory's films no better than assuming none. In–Zn and In–Ga–Zn oxides read 0.45 to 0.75, and no oxide of Hf or Zr could be checked. Other temperatures are nearly unchecked, and the cold values can be much lower still, as Si₃N₄'s was at 100 K.", "cautions": ["Some of these results are doubtful; see the notes after them."], "at_300_k_w_per_m_k": 0.763, "along_x_y_and_z_at_300_k_w_per_m_k": [0.707, 0.775, 0.806], "by_temperature_w_per_m_k": {"100 K": 0.388, "150 K": 0.519, "200 K": 0.624, "250 K": 0.704, "300 K": 0.763, "400 K": 0.838, "500 K": 0.881, "600 K": 0.907}, "notes_on_the_results": {"cautions": ["In this cell, the Bragg reflections are near or over our limit for a glass, so there may be some crystalline order."]}}, "dielectric_response": {"method": "Perturbation theory in r²SCAN+rVV10 by our DFT code, on a shifted 2×2×2 mesh, with the ions' part from the harmonic modes at Γ. One soft mode can dominate that part in a cell.", "known_error": "These weren't themselves checked against measurements. In 356 oxide cells both constants were a median 2% above those of a method in VASP, whose static constant erred by about 25% against measured oxides. That one was 1.6 to 1.8 times too high for five of nine films with much La or Zr, and only 0.4 to 0.6 of the four highest measured constants, those of Nb₂O₅, SrTa₂O₆, LaLuO₃ and a bismuth borate.", "electronic_dielectric_constant": 5.79, "static_dielectric_constant": 23.3, "mean_born_charges_e": {"Hf": 4.76, "N": -3.25, "O": -2.69}}, "notes_on_the_results": {"remarks": ["2 of the 6 melts showed Bragg peaks at first, and ended amorphous only when cooled again, faster."]}, "run_times": ["r²SCAN+rVV10 relaxation, perturbation theory with a field and Allen–Feldman sums in our DFT code (104 atoms): 1,342 s on 16 vCPUs (AMD EPYC)."]}